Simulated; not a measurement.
{"formula": "Ti3Ni12Zn", "space_group": "P4/mmm", "property": "magnetocrystalline anisotropy and orbital moments", "method": {"name": "r²SCAN with spin–orbit coupling, in the projected form, by second variation, summed by tetrahedra, without the spins' canting", "program": "dft", "known_error": "On 20 ferromagnetic metals in our tests, given their measured structures and orders, it had the measured easy direction for 16 and the anisotropy constant within a factor of two for 10, but another order can reverse its sign. r²SCAN has no unique form for spins that can tilt. On 60 random magnets with small cells, in the DFT code but with smearing, older PAW data and coarser k-meshes, the spin–orbit part in its multicollinear form, which we trust less, differed from the projected form's by a median of 21%, and had the other sign for 6."}, "notes": ["These values belong to the calculated collinear order, which may well not be the real one, and another order would have others.", "The anisotropy is for 0 K, and includes the dipolar energy. We haven't tested the orbital moments against measurements.", "An element's sites are numbered as they come in the structure.", "The remaining notes are on the crystal's structure and ground state.", "r²SCAN can give a metal moments that are too large, or that the real one lacks, and can choose the wrong order."], "caution": "Some of these results are doubtful; see the notes after them.", "structure": {"cell": {"a": 3.567, "c": 14.185}, "sites": [["Ti", "1a", 0, 0, 0], ["Ti", "2g", 0, 0, 0.2544], ["Ni", "1c", 0.5, 0.5, 0], ["Ni", "1d", 0.5, 0.5, 0.5], ["Ni", "2h", 0.5, 0.5, 0.2506], ["Ni", "4i", 0, 0.5, 0.1254], ["Ni", "4i", 0, 0.5, 0.3769], ["Zn", "1b", 0, 0, 0.5]], "relaxed_in": "r²SCAN", "starting_structure": "a calculated one from the Alexandria database"}, "values": {"anisotropy_constant_MJ_per_m3": 0.021, "anisotropy_energy_meV_per_magnetic_atom": 0.024, "easy_axis": "c", "direction_is_clear_of_the_k_point_error": false, "spin_magnetisation_T": 0.08, "orbital_moments_μB": {"spins along c": {"Ni2": 0.03, "Ni3": 0.003, "Ni5": 0.016}, "spins along a": {"Ni2": 0.045, "Ni3": 0.002, "Ni5": 0.013}}}, "ground_state": {"method": "r²SCAN", "program": "dft", "energy_above_hull_meV_per_atom": 0, "magnetic_order": "ferromagnetic", "kind_of_order_is_decided_in_this_method": false}, "notes_on_the_results": {"notes": ["Spin–orbit coupling is added to the collinear state by second variation. In r²SCAN the spin moments within atomic spheres are Ti2 −0.08, Ni2 0.51, Ni3 0.04, Ni5 0.25 μB.", "The easy axis comes out as c. Spins at right angles to it, along a, cost 0.0242 meV per magnetic atom more, so K = 0.0215 MJ/m³, to within about 0.0143 from the k-points and how they are summed. K is too near its error, so which direction is easier isn't settled.", "In meV per magnetic atom, the energy along a less that along c is made of +0.0357 from spin–orbit coupling in second variation with smearing, −0.0075 from removing the smearing and −0.0040 from the dipolar fields between the atoms (without a sample's shape). Half the change in each element's spin–orbit energy is Ti +0.0053, Ni +0.0306, Zn −0.0003. That splits what two elements cause together equally between them, and would add up to the first part if second order were exact.", "Orbital moments are means over a site's atoms, projected on orthogonalised (Löwdin) atomic orbitals, in second variation, and positive where parallel to the atom's spin.", "The anisotropy field 2|K|/M would be 0.71 T and the hardness 2.17, but no field, magnetic hardness or energy product is given as a value, since K's sign isn't settled.", "The dipolar part is summed over the spin density of the run without spin–orbit coupling. It leaves out each atom's field on itself, taking an atom to be all the points that lie nearest to it.", "In its projected form, r²SCAN sees the spin density only along the direction that is being tested, so a tilt of the spins away from that direction has no exchange field. Symmetry lets the spins cant when they lie along some of these directions. The projected form leaves out the energy of that canting, which can exceed the whole anisotropy, and reverse its sign.", "The finest k-mesh has 2,904 points. The directions' energies are summed on it by tetrahedra, which have no smearing but converge more slowly with the k-mesh. The density, the spin and orbital moments and the elements' shares have a Gaussian smearing of 0.1 eV. The PAW data and the cutoff, of 528 eV, are the defaults of the DFT code.", "The remaining notes are on the crystal's structure and ground state.", "The magnetic order is undecided, since the lowest states are too close to rank with confidence."]}, "run_times": {"this_property": ["r²SCAN single point (16 atoms, 363 k-points, spin-polarised): 48 s on 8 vCPUs (Intel Xeon).", "NumPy and SciPy, dipolar sum over the spin density: 9 s on 8 vCPUs (Intel Xeon).", "r²SCAN single point with force-theorem magnetic anisotropy, continued from the converged state (16 atoms, 363 k-points, 2,904-point k-mesh for the non-self-consistent bands, spin-polarised): 11 min on 8 vCPUs (Intel Xeon).", "Together these used 95 vCPU-minutes."]}}